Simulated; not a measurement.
{"formula": "NpNi2Ge2", "space_group": "I4/mmm", "property": "relaxed structure and formation energy", "method": {"name": "r²SCAN", "program": "dft", "known_error": "On compounds of Pa to Cm in our tests, with or without rVV10, it missed over 50 measured formation enthalpies by 0.07 to 0.08 eV per atom and 147 volumes by 2.2% on average."}, "notes": ["One compound that might be among its lowest competing phases, NpNi₅Ge₃ (structure by analogy, space group Pnma, with 36 atoms in its primitive cell), went uncalculated, so the energy above the hull may be too low.", "A learned potential took the relaxation's first steps, and DFT finished it. No distortion of lower symmetry was looked for, except any that an order of spins or orbitals brings, so the crystal may be unstable against one.", "The values with spin–orbit coupling rest on a further run, with no atom moved and the spins started along c. All the others leave it out. With Pa to Cm we haven't tested the coupling's effect on the formation energy, which can differ much between functionals.", "The hull is built from a list of measured and predicted phases of these elements, in the same method. Most of those were relaxed by a learned potential and then loosely by DFT, which in a few left the potential's cell as it was.", "In our tests the cohesive energies of 22 transition metals missed by 0.4 eV per atom on average, and a compound carries its elements' errors in proportion.", "In our tests the cohesive energies of Th to Cm missed by up to 1 eV per atom.", "The states at the Fermi level are averaged over about 0.1 eV.", "A partly filled 5f shell has several states in r²SCAN, and a calculation can end in one that is up to 0.1 eV per atom above the lowest, with another gap and another ranking of the magnetic orders. In our tests, r²SCAN's volumes for metals with moments on uranium, plutonium or americium ran from 6% too small to 15% too large.", "The moments on neptunium are the spins alone, without the orbital moment, which opposes the spin and is usually as large or larger. The real moments on neptunium, and their order, may be quite different, and in many such metals they vanish.", "Neptunium has no stable isotope, so this crystal is radioactive.", "DFT can miss strong correlation in the 5f bands of neptunium, so the real states at the Fermi level may be quite different.", "r²SCAN can give a metal moments that are too large, or that the real one lacks, and can choose the wrong order."], "caution": "Some of these results are doubtful; see the notes after them.", "structure": {"cell": {"a": 4.042, "c": 9.882}, "sites": [["Np", "2a", 0, 0, 0], ["Ni", "4d", 0, 0.5, 0.25], ["Ge", "4e", 0, 0, 0.3711]], "relaxed_in": "r²SCAN", "before_relaxation": {"source": "a calculated one from the Materials Project", "space_group": "I4/mmm", "cell": {"a": 4.034, "c": 9.859}, "sites": [["Np", "2a", 0, 0, 0], ["Ni", "4d", 0, 0.5, 0.25], ["Ge", "4e", 0, 0, 0.3714]]}}, "values": {"formation_energy_eV_per_atom": -0.579, "energy_above_hull_meV_per_atom": 0, "cohesive_energy_eV_per_atom": 4.86, "band_gap_eV": 0.0, "states_at_fermi_level_per_eV_per_atom": 0.73, "unenhanced_sommerfeld_coefficient_mJ_per_K2_per_mol_of_atoms": 1.71, "density_g_per_cm3": 10.28, "volume_Å3_per_atom": 16.14, "magnetic_order": "antiferromagnetic", "kind_of_order_is_decided_in_this_method": false, "net_moment_μB_per_formula_unit": 0.0, "formation_energy_with_spin_orbit_eV_per_atom": -0.557, "band_gap_with_spin_orbit_eV": 0.0, "states_at_fermi_level_with_spin_orbit_per_eV_per_atom": 0.75, "dimensions_of_bonding": 3, "is_polar": false, "nearest_neighbours_Å": {"Ni–Ge": 2.35, "Np–Ge": 3.13}, "neighbours": {"Np": "8 Ge at 3.13 Å and 8 Ni at 3.19 Å [2 more Ge at 3.67 Å]", "Ni": "4 Ge at 2.35 Å, 4 Ni at 2.86 Å and 4 Np at 3.19 Å", "Ge": "4 Ni at 2.35 Å, 1 Ge at 2.55 Å and 4 Np at 3.13 Å [1 more Np at 3.67 Å]"}, "lowest_mixture_of_other_formulas": [{"formula": "NpNi3Ge2", "space_group": "C2/m", "share_of_atoms": 0.6, "formation_energy_eV_per_atom": -0.508, "structure_is_from": "Alexandria"}, {"formula": "NpNiGe2", "space_group": "Cmcm", "share_of_atoms": 0.4, "formation_energy_eV_per_atom": -0.636, "structure_is_by_analogy": true}]}, "notes_on_the_results": {"notes": ["The formation energy is relative to α-Np, ferromagnetic fcc Ni and diamond Ge.", "Another structure of this formula, one from Alexandria in space group P4/nmm, is level with the crystal, and has nearly the same volume.", "The relaxed crystal is itself among the listed phases, one from the Materials Project, and the Materials Project or the COD lists a sample in its space group.", "Relaxing the crystal in its magnetic order failed or led to another order, so its structure is not its own minimum.", "Its orders lie further apart than couplings of spins could put them, mostly by their fillings of the 5f orbitals, so the order is in doubt."]}, "run_times": {"relaxation_and_ground_state": ["r²SCAN single point, 5 runs (spin-polarised): from 13 s (5 atoms, 128 k-points) to 39 s (5 atoms, 1,125 k-points) on 4 vCPUs (AMD EPYC), summing to 2.2 min.", "r²SCAN single point, 4 runs (10 atoms, spin-polarised): from 28 s (288 k-points, light settings) to 21 min (576 k-points) on 16 vCPUs (AMD EPYC), summing to 37 min.", "r²SCAN relaxation (5 atoms, 512 k-points, spin-polarised, 6 steps): 82 s on 4 vCPUs (AMD EPYC).", "r²SCAN relaxation, 2 runs (spin-polarised): 44 s (5 atoms, 1,125 k-points, 4 steps) and 22 min (10 atoms, 240 k-points, 14 steps) on 16 vCPUs (AMD EPYC).", "r²SCAN relaxation, 2 runs (10 atoms, 576 k-points, spin-polarised): 22 min (10 steps) and 30 min (11 steps) on 32 vCPUs (AMD EPYC).", "r²SCAN relaxation, with its SCF unconverged, 2 runs (10 atoms, spin-polarised): 88 s (240 k-points) and 5.6 min (576 k-points, 2 steps) on 16 vCPUs (AMD EPYC).", "r²SCAN single point with band energies (10 atoms, 576 k-points, bands at 420 k-points, spin-polarised): 33 min on 16 vCPUs (AMD EPYC).", "r²SCAN single point with density of states (10 atoms, 147 k-points, 1,176-point k-mesh for the density of states, spin-polarised): 3.6 min on 16 vCPUs (AMD EPYC).", "r²SCAN+SOC single point with density of states (10 atoms, 147 k-points, 1,176-point k-mesh for the density of states): 15 min on 16 vCPUs (AMD EPYC).", "Together these used 60 vCPU-hours."]}}